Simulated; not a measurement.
{"formula": "Cu3N", "space_group": "Pm-3m", "property": "the gap and the moments in HISS, a hybrid with two range separations", "method": {"name": "a middle-range hybrid, starting from the crystal as relaxed in r²SCAN", "program": "dft", "run_in": "HISS", "in_general": "HISS has exact exchange only at middle range (Lucero et al., 2012). Spin–orbit coupling and zero-point motion are left out. Allowing for those, in our tests it usually beat HSE06 in main-group semiconductors above 1.5 eV (tetrahedral ones mostly within 0.3), copper and silver halides, and wide-gap ionic crystals, though there it stays too narrow. Narrower gaps were too wide, and transition-metal oxides' by up to 3 eV. The DFT code gives the levels and the moments, and our own scripts find the band edges among them.", "caveats": ["The authors of HISS fitted its three parameters partly to the band gaps of a small set of solids, and this crystal may have been among them."]}, "notes": ["The DFT code calculated the crystal as relaxed in r²SCAN, with no atom moved, in HISS, which has exact exchange only at middle range, on PBE: at most 36%, where two electrons are 0.8 Å apart, and none where they meet or are far apart."], "values": {"band_gap_by_HISS_in_eV": 1.18, "excess_of_the_least_direct_gap_over_the_band_gap_by_HISS_in_eV": 0.78}, "structure": {"cell": {"a": 3.788}, "sites": [["Cu", "3c", 0, 0.5, 0.5], ["N", "1b", 0.5, 0.5, 0.5]], "relaxed_in": "r²SCAN", "starting_structure": "a measured one from the Crystallography Open Database"}, "notes_on_the_results": {"notes": ["Band gap (HISS): 1.18 eV, indirect, from R to M. The least direct gap is 1.96 eV, at a point near k = (0.5, 0.5, 0.25). r²SCAN's own gap is 0.23 eV, and its least direct gap is 0.81 eV. Here k is in the reciprocal axes of the conventional cell."]}, "run_times": {"this_calculation": ["HISS single point with band energies, 2 runs (4 atoms, 256 k-points): 9 s (bands at 1 k-point) and 56 s (bands at 6 k-points) on 16 vCPUs (AMD EPYC)."]}}